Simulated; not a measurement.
{"formula": "Cs2PtF6", "space_group": "P-3m1", "property": "band gap", "method": {"name": "HSE06, without phonons or spin–orbit coupling, but for the values that name the coupling", "program": "dft", "known_error": "We have no test on such crystals, and in our tests on nine compounds of Pd, Pt or Ir without moments, none an oxide, fluoride or chloride, HSE06 missed the measured gap by 0.3 eV on average, either way."}, "notes": ["If this gap lies between the filled and the empty d levels of Pt, excitations within that shell can absorb light far below it.", "The change that spin–orbit coupling makes to the gap is from HSE06 made self-consistent with it."], "structure": {"cell": {"a": 6.231, "c": 5.009}, "sites": [["Cs", "2d", "1/3", "2/3", 0.2944], ["Pt", "1a", 0, 0, 0], ["F", "6i", 0.1512, 0.8488, 0.7865]], "relaxed_in": "r²SCAN", "starting_structure": "a calculated one from the Materials Project"}, "values": {"band_gap_eV": 4.96, "gap_type": "indirect, but nearly direct", "valence_top_at": "L", "conduction_bottom_at": "M", "least_direct_gap_eV": 4.97, "least_direct_gap_at": "M", "band_gap_with_spin_orbit_eV": 4.71, "least_direct_gap_with_spin_orbit_eV": 4.73}, "ground_state": {"method": "r²SCAN", "program": "dft", "energy_above_hull_meV_per_atom": 0, "band_gap_eV": 3.27, "band_gap_with_spin_orbit_eV": 3.03, "magnetic_order": "none"}, "run_times": {"this_property": ["HSE06 single point with band energies, 2 runs (9 atoms, 36 k-points): 11 s (bands at 2 k-points) and 16 s (bands at 3 k-points) on 16 vCPUs (Intel Xeon).", "HSE06+SOC single point with band energies (9 atoms, 36 k-points, bands at 3 k-points): 77 s on 16 vCPUs (AMD EPYC).", "Together these used 28 vCPU-minutes."]}}